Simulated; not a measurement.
{"formula": "NbNi0.75Cr0.25P", "space_group": "Pnma", "property": "random alloy", "of": {"alloy": "NbNi1-xCrxP", "x": 0.25}, "method": {"name": "r²SCAN on a special quasirandom cell of 60 atoms, at 0 K and without the entropy of mixing", "program": "The DFT code, and icet 4.0 for the arrangement", "known_error": "We have no test on such alloys, and in our tests on eight alloys of two metals, the mixing energy missed the measured or fitted one by 17 meV per atom on average, and by 48 in Cu–Au."}, "notes": ["The cell's spins were started in the ferromagnetic order that was found for NbCrP. No other start was tried, so a lower state may exist, and a real alloy's spins may be disordered. The mixing energy is taken from each end member's own lowest state, which for NbNiP has no moments.", "In our tests on metals, r²SCAN made strong magnets' moments 14% too large on average, and gave moments to many that have no magnetic order, which can also shift a mixing energy.", "Without a U, r²SCAN's gap in a compound with moments on an open d shell can be several times too narrow, or missing.", "r²SCAN puts the magnetic metals Cr, Fe and Co too low in energy beside many of their compounds, so one that has been made can seem unstable, most of all where that element is among its competing phases. In our tests, the formation energies of CoSb, Co₂P, Zr₂Co, HfCo₂, FeGe, FeSi and Cr₃Si lay about 0.1 to 0.2 eV per atom above measured ones, but those of Pt's alloys with Cr or Fe (CrPt₃, FePt, FePt₃ and Fe₃Pt) lay about as far below."], "values": {"mixing_energy_meV_per_atom": 20.3, "interaction_parameter_eV_per_shared_site": 0.326, "formation_energy_eV_per_atom": -0.854, "net_spin_moment_μB_per_atom": 0.08, "mean_sizes_of_spin_moments_in_atomic_spheres_μB": {"Cr": 1.05}, "density_g_per_cm3": 7.7, "volume_Å3_per_atom": 13.01, "volume_above_vegards_law_percent": -0.4}, "structure": {"cell": {"a": 6.152, "b": 3.567, "c": 7.113}, "sites": [["Nb", "4c", 0.0261, 0.25, 0.1705], [{"Ni": 0.75, "Cr": 0.25}, "4c", 0.1452, 0.25, 0.5632], ["P", "4c", 0.276, 0.25, 0.8758]], "relaxed_in": "r²SCAN", "starting_structure": "one between the relaxed NbNiP and NbCrP, both begun in the structure of NbNiP, which is a calculated one from the Materials Project"}, "ground_state": {"method": "r²SCAN", "program": "dft", "energy_above_hull_meV_per_atom": 27}, "notes_on_the_results": {"notes": ["Among measured and predicted phases the hull is of Nb5Ni4P4 (I4/m), CrNiP (Pnma), NbP (I4_1md) and NbCrP (Pnma), and lies 7 meV per atom below the end members in this structure, from which the mixing energy is taken.", "The mixing energy takes the end members on the cell's own k-points, and would be 20.3 meV per atom with them on their usual meshes. In our tests on small cells of metals, the k-points left errors of up to 4 meV per atom in the mixing energy.", "The structure is the supercell's average, in NbNiP's symmetry, and the atoms lie up to 0.07 Å from its sites. A learned potential took the relaxation's first steps, and DFT finished it.", "The formation energy is relative to bcc Nb, antiferromagnetic bcc Cr, ferromagnetic fcc Ni and black P (measured enthalpies usually start from red P or else from white P, which lies higher)."]}, "run_times": {"this_property": ["r²SCAN single point, 5 runs (12 atoms): from 11 s (224 k-points, spin-polarised, light settings) to 27 s (588 k-points) on 4 vCPUs, summing to 90 s.", "r²SCAN relaxation (12 atoms, 240 k-points, 6 steps): 16 s on 4 vCPUs (AMD EPYC 9R45).", "r²SCAN single point with band energies, 3 runs (12 atoms, 320 k-points): from 16 s (bands at 33 k-points) to 80 s (bands at 256 k-points) on 4 vCPUs, summing to 2.1 min.", "r²SCAN single point with band energies (12 atoms, 320 k-points, bands at 765 k-points): 15 s on 16 vCPUs (AMD EPYC).", "The learned potential PET-OMat, first guess at the structure, which DFT may not use (12 atoms): 13 s on 4 vCPUs (AMD EPYC).", "r²SCAN single point, 14 runs (12 atoms): from 10 s (200 k-points, light settings) to 41 s (200 k-points, spin-polarised, light settings) on 4 vCPUs (AMD EPYC), summing to 4.4 min.", "r²SCAN single point, 18 runs: from 8 s (12 atoms, 200 k-points, spin-polarised, light settings) to 9.6 min (60 atoms, 150 k-points, spin-polarised) on 16 vCPUs (AMD EPYC), summing to 16 min.", "r²SCAN relaxation, 6 runs (spin-polarised): from 8 s (12 atoms, 90 k-points, 5 steps) to 10 min (60 atoms, 60 k-points, 6 steps) on 16 vCPUs (AMD EPYC), summing to 13 min.", "r²SCAN single point with band energies (12 atoms, 540 k-points, bands at 254 k-points, spin-polarised): 20 s on 16 vCPUs (AMD EPYC).", "The learned potential PET-OMat, relaxations of the shaken end members, with the choice of their supercell (60 atoms): 32 s on 4 vCPUs (Intel Xeon).", "icet and the learned potential PET-OMat, search for a special quasirandom structure, and its relaxation to start DFT from (60 atoms): 31 s on 4 vCPUs (AMD EPYC).", "Together these used 8.4 vCPU-hours.", "Its runs, timed or not, include those on its pure end members."]}}